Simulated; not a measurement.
{"subject": "a clean grain boundary", "material": "Ir (fcc)", "boundary": "Σ19 (532)[-111] symmetric tilt boundary", "method": "Plane-wave PAW DFT in our DFT code, at 0 K, without vibrations or spin–orbit coupling. The cell is a periodic bicrystal of 76 atoms, with two equivalent boundaries about 12 Å apart. r²SCAN relaxed its atoms (to 0.01 eV/Å, from a shaken start in place of the program's test for saddles) and its third vector, with the other two held at r²SCAN's bulk lattice. The boundary's energy is the bicrystal's excess over the perfect crystal, on the same k-points in the plane. The work of separation is the energy to part one boundary into two faces in the same repeat, so it has no plastic work and no larger reconstruction. The faces are as the cut leaves them, and may keep part of the boundary. r²SCAN relaxed the faces on a coarser mesh, and their energy is on the bicrystal's. The values in PBEsol and RPBE are single points on r²SCAN's structures, scaled evenly to each method's own bulk volume. The bicrystal's mesh has 72 k-points, a Gaussian smearing of 0.15 eV is extrapolated to none, and the smooth cutoff's middle is 570 eV in r²SCAN, 450 eV in PBEsol and 450 eV in RPBE. The search for lower electronic states was on for these energies.", "search": "Potentials only proposed the structures. 569 trials, many with annealing, varied the grains' slide and the boundary's number of atoms, in repeats of up to 2 coincidence cells. Most ran on the learned potential NEP89, and the learned potential PET-MAD ranked the best. The first two searches, which were independent, ended on the same energy. r²SCAN relaxed 3 candidates, and this is the lowest that ended soundly, or the simplest within 0.003 J/m² plus 0.7% of it. The cut is the weakest that the potential found among 74 flat and wavy ones.", "lab_check": "This sort missed its lab check, of clean boundaries in metals. The median of three of our higher-energy boundaries stood for a polycrystal. The energies were measured hot, and ours are at 0 K. Works of separation are unchecked.", "our_tests": "These are of samples from all our crystals. Of 62 boundaries searched again, about three times as long and from other seeds, 4 fell by 3 to 5% in energy and no other by over 1%. In 30, grains 1.7 times as thick changed the energy by 1.3% on average (at most 6.5%), and the excess volume by 0.03 Å (10% of its mean). Relaxing 13 again, with no symmetry and the program's own tolerances and test for saddles, left 12 within 0.5%, while one grain of the other transformed. On six, VASP's r²SCAN was within 3% of our DFT code's in the work of separation, and in the energy within 4%, or 0.003 J/m² for a twin of 0.02.", "geometry": {"relation": "The upper grain is the lower one turned by 180° about the boundary's normal.", "disorientation_deg": 46.8, "lower_grain's_directions": {"x": "[-111]", "y": "[1-78]"}, "r²SCAN_lattice_constants_A": [3.845, 3.845, 3.845], "in_series": ["symmetric tilt about [-111], at 46.8° (the tilt angle, which is 0° on (110))"]}, "boundary_energy_J_m2": {"r²SCAN": 1.565, "PBEsol": 1.718, "RPBE": 1.44}, "work_of_separation_J_m2": {"r²SCAN": 4.61, "PBEsol": 4.86, "RPBE": 3.72}, "agreement": "The methods agree on the sign of the boundary's energy, and span 18% of r²SCAN's value. The methods agree on the sign of the work of separation, and span 25% of r²SCAN's value.", "r²SCAN_form": {"about": "A bond joins atoms within 3.28 Å. An atom is disturbed if its nearest shells, of twelve or more atoms, lie, as a root mean square, over a tenth of the shortest bond from their places in either grain. A hole's radius is the distance from its middle to the nearest nucleus. Counts are for one boundary.", "excess_volume_A3_per_A2": 0.29, "repeat_in_coincidence_cells": 1, "repeat's_area_A2": 45.6, "the_boundary's_plane_is": "a glide plane", "disturbed_atoms_per_nm2": 35.1, "net_bonds_missing_per_nm2": 26.3, "bonds_cut_in_separation_per_nm2": 30.7, "shortest_distances_A": {"bicrystal": {"Ir–Ir": 2.52}, "bulk": {"Ir–Ir": 2.72}}, "roomiest_hole's_radius_A": {"bicrystal": 2.23, "bulk": 1.92}}, "r²SCAN_sites": {"about": "The 8 most disturbed of the boundary's unlike sites, and then the bulk's.", "columns": ["element", "height_over_the_boundary_A", "in_each_repeat", "bonds", "shortest_bond_A", "mean_bond_A", "voronoi_volume_A3", "bader_charge_e"], "rows": [["Ir", 0.49, 2, 9, 2.52, 2.61, 14.4, -0.02], ["Ir", 0.56, 2, 10, 2.57, 2.7, 15.5, 0.02], ["Ir", 0.89, 2, 10, 2.52, 2.73, 15.7, 0.03], ["Ir", 1.35, 2, 11, 2.57, 2.69, 14.3, -0.02], ["Ir", 1.43, 2, 11, 2.64, 2.74, 15.4, -0.01], ["Ir", 2.11, 2, 11, 2.69, 2.75, 15.6, -0.01], ["Ir", 1.91, 2, 11, 2.65, 2.72, 14.8, -0.01], ["Ir", 2.51, 2, 11, 2.59, 2.69, 14.5, 0.01], ["Ir", "bulk", null, 12, 2.72, 2.72, 14.2, 0.0]]}, "r²SCAN_other_forms": [{"repeat_in_coincidence_cells": 2, "boundary_energy_J_m2": 1.71, "excess_volume_A3_per_A2": 0.33}, {"repeat_in_coincidence_cells": 1, "boundary_energy_J_m2": 1.762, "excess_volume_A3_per_A2": 0.36}], "r²SCAN_structure": {"about": "The relaxed bicrystal, in Cartesian Å. One boundary lies at z = 12.14, and the other at about 0.", "cell": [[6.66, 0.0, 0.0], [-2.22, 6.842, 0.0], [0.0, 0.0, 24.289]], "atoms": ["Ir 3.82 2.08 0.49", "Ir 1.63 6.25 0.56", "Ir 1.82 3.71 0.89", "Ir 1.70 0.76 1.35", "Ir -0.62 4.91 1.43", "Ir -0.59 2.26 1.91", "Ir 3.87 6.37 2.11", "Ir 3.89 3.70 2.51", "Ir 3.89 0.98 2.82", "Ir 1.65 5.13 3.09", "Ir 1.66 2.45 3.42", "Ir -0.57 6.56 3.76", "Ir -0.55 3.88 4.04", "Ir 6.11 1.16 4.34", "Ir 3.88 5.31 4.67", "Ir 3.89 2.60 5.00", "Ir 1.67 6.74 5.31", "Ir 1.67 4.06 5.62", "Ir 1.67 1.36 5.93", "Ir -0.56 5.49 6.22", "Ir -0.56 2.78 6.53", "Ir 6.10 0.11 6.84", "Ir 3.88 4.24 7.14", "Ir 3.89 1.53 7.47", "Ir 1.66 5.69 7.80", "Ir 1.66 2.96 8.11", "Ir 1.68 0.28 8.39", "Ir -0.55 4.39 8.72", "Ir -0.54 1.71 9.06", "Ir 3.88 5.86 9.33", "Ir 3.88 3.14 9.63", "Ir 3.90 0.47 10.04", "Ir 1.70 4.58 10.23", "Ir 1.73 1.94 10.71", "Ir -0.59 6.09 10.80", "Ir -0.71 3.13 11.25", "Ir 6.14 0.59 11.58", "Ir 3.95 4.77 11.65", "Ir 0.62 4.77 12.63", "Ir 2.81 0.59 12.70", "Ir 2.62 3.13 13.03", "Ir 2.74 6.09 13.49", "Ir 5.06 1.94 13.58", "Ir 5.03 4.58 14.06", "Ir 0.57 0.47 14.25", "Ir 0.55 3.14 14.66", "Ir 0.55 5.86 14.96", "Ir 2.79 1.71 15.23", "Ir 2.78 4.39 15.56", "Ir 5.01 0.28 15.90", "Ir 4.99 2.96 16.18", "Ir -1.67 5.69 16.49", "Ir 0.56 1.53 16.81", "Ir 0.55 4.24 17.14", "Ir 2.77 0.11 17.45", "Ir 2.77 2.78 17.76", "Ir 2.77 5.49 18.07", "Ir 5.00 1.36 18.36", "Ir 5.00 4.06 18.67", "Ir -1.66 6.74 18.98", "Ir 0.56 2.60 19.29", "Ir 0.55 5.31 19.62", "Ir 2.78 1.16 19.95", "Ir 2.78 3.88 20.25", "Ir 2.76 6.56 20.53", "Ir 4.99 2.45 20.87", "Ir 4.98 5.13 21.20", "Ir 0.56 0.98 21.47", "Ir 0.56 3.70 21.78", "Ir 0.54 6.37 22.18", "Ir 2.74 2.26 22.37", "Ir 2.71 4.91 22.86", "Ir 5.03 0.76 22.94", "Ir 5.15 3.71 23.40", "Ir -1.70 6.25 23.73", "Ir 0.49 2.08 23.80"]}, "run_times": ["search for the boundary's low forms, on the learned potential NEP89 (in LAMMPS) and the learned potential PET-MAD, 2 runs: 361 to 364 s each on 16 vCPUs (AMD EPYC).", "r²SCAN relaxation of the bulk, in our DFT code (1 atoms): 14 s on 16 vCPUs (AMD EPYC).", "r²SCAN relaxation of one form of the boundary, with single points of it and of the perfect crystal, in our DFT code, 2 runs (74 to 76 atoms): 385 to 628 s each on 16 vCPUs (AMD EPYC).", "r²SCAN relaxation of one form of the boundary, with single points of it and of the perfect crystal, in our DFT code (154 atoms): 944 s on 32 vCPUs (AMD EPYC).", "r²SCAN single points of the bicrystal and the perfect crystal, in our DFT code, 2 runs (74 to 76 atoms): 2,025 to 2,497 s each on 16 vCPUs (AMD EPYC).", "search for the weakest cut, on the learned potential PET-MAD (76 atoms): 80 s on 16 vCPUs (Intel Xeon).", "r²SCAN relaxation and single point of the cleaved cell, in our DFT code (76 atoms): 2,573 s on 16 vCPUs (AMD EPYC).", "PBEsol relaxation of the bulk, in our DFT code (1 atoms): 16 s on 16 vCPUs (AMD EPYC).", "PBEsol single points of the bicrystal and the perfect crystal, in our DFT code (76 atoms): 946 s on 16 vCPUs (AMD EPYC).", "PBEsol single point of the cleaved cell, in our DFT code (76 atoms): 572 s on 16 vCPUs (AMD EPYC).", "RPBE relaxation of the bulk, in our DFT code (1 atoms): 12 s on 16 vCPUs (AMD EPYC).", "RPBE single points of the bicrystal and the perfect crystal, in our DFT code (76 atoms): 1,040 s on 16 vCPUs (AMD EPYC).", "RPBE single point of the cleaved cell, in our DFT code (76 atoms): 708 s on 16 vCPUs (AMD EPYC).", "r²SCAN single points of the bicrystal and the perfect crystal, in our DFT code, in which at least one calculation stopped for want of memory: 2,257 s on 32 vCPUs (AMD EPYC).", "r²SCAN single points of the bicrystal and the perfect crystal, in our DFT code (154 atoms): 2,316 s on 32 vCPUs (Intel Xeon)."]}